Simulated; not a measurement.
{"step": "Al(CH3CH(CH2)CH3)3I* → Al(CH3CH(CH2)CH3)2I* + CH3CH(CH2)CH3*", "abbreviations": {"CH3CH(CH2)CH3": "isobutyl, C4H9"}, "face": "Al₃Ta(110)", "about": "Part of a network of reactions for the thermal atomic layer deposition of Al3Ta on itself. The slab was cut from the crystal at rev-vdW-DF2's lattice (a = 3.846, c = 8.550 Å), and is 8.1 Å thick, with its lowest 57% of atoms held and Al outermost. In rev-vdW-DF2 it had the lowest surface energy of 23 endings of 9 low-index faces that aren't polar, each in its smallest cell, at chemical potentials midway between those of the film's equilibria with its two neighbouring solids. In rev-vdW-DF2's tests of this slab with Cl, CO and an adatom, a finer k-mesh than the energies' moved an energy of adsorption by up to 0.01 eV (0.7%), a wider cell (where the site was the same) by 0.01 eV (0.6%), and more held layers by 0.04 eV (2.3%), where the percentages are of those energies' mean size.", "method": "Plane-wave PAW DFT in our DFT code. rev-vdW-DF2 made the structures and vibrations, from starts that learned potentials proposed, and r²SCAN+rVV10, optB88-vdW and RPBE are single points on those structures. optB88-vdW is close kin to rev-vdW-DF2, so their agreement shows little, and RPBE has no dispersion, so it binds large fragments too weakly. A star marks what is adsorbed. Each fragment is alone in its cell on a clean face, where a film that grows is crowded and rough. Energies are electronic, with no zero-point energy unless they say so. The slab is Al88Ta24, with its lowest 64 atoms held, in a cell of 1.86 nm² by 27.5 Å, with a dipole correction. Its k-mesh is 2×2 shifted for structures and 3×3 shifted for energies, which are extrapolated from a Gaussian smearing of 0.2 eV. Each energy had a search for lower electronic states. rev-vdW-DF2's also tested for a magnet, and the other methods have spin only where it found one. Wavenumbers are with the slab held still, so by the reduced mass the stretch of a bond to one of its atoms is too low, by up to about half where that atom is much the lighter. Reactants and products are each at their lowest found, and apart, from runs that aren't among those timed here. Atoms count as bonded within 1.22 times the sum of their covalent radii plus 0.1 Å, and hollows of different stacking aren't told apart.", "search": "The learned potential PET-MAD began 18 scans and 40 guesses with the bonds half made, and refined the lowest, which it also tried at 24 other places. Another learned potential climbed from 32 copies of the lowest tops. DFT tried 4 of the lowest paths, and a lower one may exist. Moves between sites and conformers are taken to be faster than the step. One calculator jumped between all these structures, which is the likely cause of any warning on its trajectory's energy.", "known_errors": ["Against 15 barriers of small molecules on Ru, Rh, Ir and NiAl, derived from measurements (three are those of functionals that match molecular beams, one of them RPBE), the mean absolute error was 0.41 eV (46% of the mean size) in rev-vdW-DF2, 0.50 (55%) in r²SCAN+rVV10, 0.35 (39%) in optB88-vdW and 0.16 (18%) in RPBE. On average rev-vdW-DF2 put the 7 from the gas 0.56 eV (77%) too low, the 5 splittings on the surface 0.29 eV (31%) too low and the 3 recombinations 0.28 eV (22%) too high. In rev-vdW-DF2, 29 differences between them of over 0.2 eV (0.87 on average) were 58% off, and 86% had the right sign. So rev-vdW-DF2 missed our pass mark (0.2 eV and 25%, with differences under 50% off and 85% right in sign). RPBE met it. Trends between faces are barely tested. No measured case had a halogen, a precursor or a large ligand, or was on Mo or a silicide.", "In all 26 whole reactions that were checked against tabulated enthalpies (of metal halides, carbonyls and RuO₄), all four methods put the way from the gaseous precursor to the film too far uphill, by a mean 1.6 to 1.9 eV a molecule (47% to 57% of the mean size). Their spread doesn't show this error, and how it's shared among the steps is unknown.", "A random 162 steps were searched again on PET-MAD alone, about three times as hard and from another seed. In rev-vdW-DF2 its top was over 0.1 eV lower (about 14% of a typical barrier) in 24, and that much higher in 11. Only 10 of the lower ones were converged saddles that lead to the products, and those were at most 0.5 eV lower.", "As a test of the program alone, VASP made r²SCAN+rVV10 single points on the same structures for 1099 steps of smaller fragments without spin. Its barriers differed from our DFT code's by a mean 0.004 eV (0.6% of their mean size), and by at most 0.03."], "outcome": "On the lowest proposed path DFT couldn't converge this step's saddle, so the barrier is only an estimate, which may be too high or too low. The top is no stationary point: DFT relaxed it with its reacting coordinates held where PET-MAD's path was highest, and with springs on any other bond within the adsorbate that was about to part. Its distances from the slab were held too, as a first relaxation slid away from that point or was otherwise unsound. ", "reaction_energy_eV": {"rev-vdW-DF2": -0.42, "r²SCAN+rVV10": -0.49, "optB88-vdW": -0.27, "RPBE": -0.25, "range": "0.24 eV, 67% of their mean size (0.22 eV without RPBE)", "signs": "agree"}, "in_rev-vdW-DF2": {"apart": {"Al(CH3CH(CH2)CH3)3I*": "I to 1 Al", "Al(CH3CH(CH2)CH3)2I*": "Al to 3 Al and 1 Ta; C to 1 Al; I to 1 Al", "CH3CH(CH2)CH3*": "C to 1 Al"}, "at_the_top": {"bonds_to_the_slab_Å": {"C2–Al(s)": [2.05], "I41–Al(s)": [3.13]}, "own_bonds_Å": {"C2–C5": 1.54, "C5–C7": 1.53, "C5–C11": 1.53, "Al1–C15": 1.97, "C15–C18": 1.55, "C18–C20": 1.53, "C18–C24": 1.53, "Al1–C28": 1.97, "C28–C31": 1.54, "C31–C33": 1.53, "C31–C37": 1.53, "Al1–I41": 2.61}, "bader_charge_e": -0.85, "bader_charges_e": {"Al1": 2.13, "C2": -0.61, "C5": 0.08, "C7": 0.02, "C11": 0.01, "C15": -0.7, "C18": 0.08, "C20": 0.01, "C24": 0.02, "C28": -0.69, "C31": 0.09, "C33": 0.02, "C37": 0.0, "I41": -0.73}, "work_function_eV": {"clean": 4.01, "with_it": 3.74}, "largest_move_of_a_slab_atom_Å": 0.28, "wavenumbers_cm-1": "19i 5i 33 37 39 50 68 70 79 83 85 88 96 98 119 127 144 144 156 210 222 237 245 260 262 266 285 306 334 349 365 373 376 397 418 488 542 569 605 635 644 667 791 793 811 887 898 900 904 935 937 937 946 947 953 985 1005 1015 1021 1060 1095 1135 1157 1161 1162 1164 1169 1184 1192 1271 1290 1301 1303 1306 1321 1342 1343 1345 1359 1364 1366 1381 1386 1391 1425 1428 1430 1432 1433 1440 1443 1446 1448 1450 1452 1454 2678 2786 2836 2868 2885 2897 2904 2908 2909 2913 2919 2926 2938 2950 2952 2962 2967 2968 2977 2978 2980 2985 2988 2992 2993 2997 2997"}}, "notes": ["Whatever has over nine atoms other than H is in a wider cell than the rest. Each energy is taken against its own cell's clean slab."], "run_times": ["a search for a fragment's poses with the learned potential PET-MAD (153 atoms): 1,593 s on 16 vCPUs (AMD EPYC).", "a search for a step's saddles with the learned potential PET-MAD (153 atoms): 3,279 s on 16 vCPUs (AMD EPYC).", "rev-vdW-DF2 search for a saddle and its ends in our DFT code, with the learned potential PET-MAD choosing the steps, 2 runs (153 atoms): 3,180 to 9,696 s each on 16 vCPUs (AMD EPYC, Intel Xeon).", "rev-vdW-DF2 relaxation of a slab in our DFT code (112 atoms): 74 s on 16 vCPUs (AMD EPYC).", "rev-vdW-DF2 single point on a slab in our DFT code, with a search for lower electronic states, 2 runs (112 atoms): 42 to 577 s each on 16 vCPUs (AMD EPYC).", "r²SCAN+rVV10 single point on a slab in our DFT code, with a search for lower electronic states, 2 runs (112 to 153 atoms): 257 to 576 s each on 16 vCPUs (AMD EPYC, Intel Xeon).", "optB88-vdW single point on a slab in our DFT code, with a search for lower electronic states, 2 runs (112 to 153 atoms): 103 to 251 s each on 16 vCPUs (AMD EPYC, Intel Xeon).", "RPBE single point on a slab in our DFT code, with a search for lower electronic states, 2 runs (112 to 153 atoms): 89 to 90 s each on 16 vCPUs (AMD EPYC, Intel Xeon).", "searches for saddles and their ends with a learned potential, and not DFT (153 atoms): 28 s on one shared H100.", "rev-vdW-DF2 relaxation of a held top in our DFT code, with the learned potential PET-MAD choosing the steps (153 atoms): 133 s on 16 vCPUs (Intel Xeon).", "a run of our DFT code that needed more memory (153 atoms): 790 s on 16 vCPUs (Intel Xeon).", "rev-vdW-DF2 single point on a slab in our DFT code, with a search for lower electronic states (153 atoms): 877 s on 32 vCPUs (Intel Xeon).", "rev-vdW-DF2 force constants of an adsorbate by finite differences in our DFT code, 7 runs (153 atoms): 1,211 to 2,309 s each on 16 vCPUs (AMD EPYC, Intel Xeon)."]}